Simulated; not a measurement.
{"formula": "ZrTiNi2Ge4", "space_group": "P4mm", "property": "relaxed structure and formation energy", "method": {"name": "r²SCAN", "program": "dft", "known_error": "On magnetic metals in our tests, it missed measured formation enthalpies by 0.08 eV per atom and volumes by 2% on average. Its competing phases and elements may have used any of our builds. Put on one zero, their energies agreed within 0.13 meV per atom in nine of ten, but about one magnetic run in fifty ended in another state."}, "notes": ["A learned potential took the relaxation's first steps, and DFT finished it. No distortion of lower symmetry was looked for, except any that an order of spins or orbitals brings, so the crystal may be unstable against one.", "The hull is built from a list of measured and predicted phases of these elements, in the same method. Most of those were relaxed by a learned potential and then loosely by DFT, which in a few left the potential's cell as it was.", "In our tests the cohesive energies of 22 transition metals missed by 0.4 eV per atom on average, and a compound carries its elements' errors in proportion.", "The states at the Fermi level are averaged over about 0.1 eV.", "A label such as Ge1 counts that element's sites, in the structure's order.", "Our list of phases has no other structure of this formula, so none was compared."], "caution": "Some of these results are doubtful; see the notes after them.", "structure": {"cell": {"a": 3.728, "c": 8.824}, "sites": [["Zr", "1a", 0, 0, 0], ["Ti", "1b", 0.5, 0.5, 0.4813], ["Ni", "2c", 0.5, 0, 0.7284], ["Ge", "1a", 0, 0, 0.5615], ["Ge", "1b", 0.5, 0.5, 0.8949], ["Ge", "2c", 0.5, 0, 0.2497]], "relaxed_in": "r²SCAN", "before_relaxation": {"source": "a calculated one from the Open Quantum Materials Database", "space_group": "P4mm", "cell": {"a": 3.767, "c": 8.741}, "sites": [["Zr", "1a", 0, 0, 0], ["Ti", "1b", 0.5, 0.5, 0.4863], ["Ni", "2c", 0.5, 0, 0.7316], ["Ge", "1a", 0, 0, 0.5623], ["Ge", "1b", 0.5, 0.5, 0.9011], ["Ge", "2c", 0.5, 0, 0.2524]]}}, "values": {"formation_energy_eV_per_atom": -0.513, "energy_above_hull_meV_per_atom": 89, "cohesive_energy_eV_per_atom": 4.91, "band_gap_eV": 0.0, "states_at_fermi_level_per_eV_per_atom": 0.59, "unenhanced_sommerfeld_coefficient_mJ_per_K2_per_mol_of_atoms": 1.38, "density_g_per_cm3": 7.4, "volume_Å3_per_atom": 15.33, "magnetic_order": "ferromagnetic", "kind_of_order_is_decided_in_this_method": false, "net_moment_μB_per_formula_unit": 1.2, "dimensions_of_bonding": 3, "is_polar": true, "nearest_neighbours_Å": {"Ni–Ge": 2.37, "Ge–Ge": 2.64, "Ti–Ge": 2.73, "Zr–Ge": 2.79}, "neighbours": {"Zr": "8 Ge (4 at 2.79 and 4 at 2.89 Å) and 4 Ni at 3.04 Å", "Ti": "8 Ge (4 at 2.73 and 4 at 2.77 Å) and 4 Ni at 2.87 Å [distorted cuboctahedron]", "Ni": "4 Ge (2 at 2.37 and 2 at 2.38 Å), 4 Ni at 2.64 Å, 2 Ti at 2.87 Å and 2 Zr at 3.04 Å [cuboctahedron]", "Ge1": "4 Ni at 2.38 Å and 4 Ti at 2.73 Å", "Ge2": "4 Ni at 2.37 Å and 4 Zr at 2.79 Å", "Ge3": "4 Ge at 2.64 Å, 2 Ti at 2.77 Å and 2 Zr at 2.89 Å"}, "shortest_distances_of_other_pairs_Å": {"Zr–Zr": 3.73, "Ti–Ti": 3.73}, "lowest_mixture_of_other_formulas": [{"formula": "TiNiGe", "space_group": "F-43m", "share_of_atoms": 0.375, "formation_energy_eV_per_atom": -0.749, "structure_is_by_analogy": true}, {"formula": "ZrNiGe", "space_group": "F-43m", "share_of_atoms": 0.375, "formation_energy_eV_per_atom": -0.855, "structure_is_by_analogy": true}, {"formula": "Ge", "share_of_atoms": 0.25}], "energy_above_that_mixture_meV_per_atom": 89}, "notes_on_the_results": {"notes": ["The formation energy is relative to ω-Zr (lower in r²SCAN than its usual form), ω-Ti (lower in r²SCAN than its usual form), ferromagnetic fcc Ni and diamond Ge.", "The magnetic order is undecided, since the lowest states are too close to rank with confidence. DFT often gives a metal weak moments that the real one lacks, so this one's may not be real."]}, "run_times": {"relaxation_and_ground_state": ["The learned potential PET-OMat, first guess at the structure, which DFT may not use (8 atoms): 11 s on 4 vCPUs (AMD EPYC).", "r²SCAN single point, 9 runs: from 6 s (8 atoms, 256 k-points, light settings) to 82 s (8 atoms, 784 k-points, spin-polarised) on 4 vCPUs, summing to 5.4 min.", "r²SCAN single point, 3 runs (16 atoms, spin-polarised): from 30 s (128 k-points, light settings) to 39 s (392 k-points) on 16 vCPUs (Intel Xeon), summing to 1.7 min.", "r²SCAN relaxation (8 atoms, 294 k-points, spin-polarised, 6 steps): 27 s on 16 vCPUs (Intel Xeon).", "r²SCAN single point (16 atoms, 128 k-points, spin-polarised, light settings): 1.9 min on 16 vCPUs (Intel Xeon).", "r²SCAN single point with band energies (8 atoms, 784 k-points, bands at 178 k-points, spin-polarised): 33 s on 16 vCPUs (Intel Xeon).", "Together these used 96 vCPU-minutes."]}}